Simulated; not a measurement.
{"formula": "LiSi2N3", "space_group": "Cmc2_1", "property": "point defect", "of": {"defect": "Pr on Li's site"}, "method": {"name": "r²SCAN supercell at one k-point, searched from several starting structures in PBEsol, corrected for its size, and set against HSE06's band edges, with the 4f electrons of Pr held in the core, as many as Pr³⁺ has", "program": "VASP 6.6.1, with our DFT code for the band edges and the permittivity, and pydefect 0.10.1 for the correction", "known_error": "This sort of defect wasn't checked systematically, but donors' levels deeper than 0.1 eV were 0.4 eV from measured ones on average, and anion vacancies' 0.6 eV; any level at which the 4f shell of Pr gains or loses an electron is missing, and so is any charge that needs one; formation energies were 0.5 eV off for Schottky and Frenkel pairs, nearly all in halides, and a like calculation of neutral oxygen vacancies was 0.8 eV off."}, "notes": ["Charges from +2 to −4 were calculated, in a supercell of 96 atoms whose images lie 10.6 Å apart. There, at one mean-value k-point, away from Γ, VASP relaxed 28 defect structures with PBEsol, and then, with r²SCAN, the best at each charge that the defect held. A relaxation stops, often at its first step in the second functional, once it is predicted to gain under 4 meV more in the first or 8 meV in the second, and that gain is counted. One that runs out of steps may have up to 50 meV left. The size correction (after Kumagai and Oba) uses a static permittivity of 7.7 to 9.5 by axis.", "The 4f electrons of Pr are held in the core, so any band edge, level or trapping that they would bring is left out.", "The remaining notes are on the crystal's structure and ground state.", "The gap in r²SCAN is typically 20 to 30% too narrow, by our tests."], "caution": "Some of these results are doubtful; see the notes after them.", "structure": {"cell": {"a": 9.206, "b": 5.286, "c": 4.778}, "sites": [["Li", "4a", 0, 0.159, 0], ["Si", "8b", 0.1658, 0.3366, 0.4875], ["N", "4a", 0, 0.2255, 0.5666], ["N", "8b", 0.1981, 0.3606, 0.126]], "relaxed_in": "r²SCAN", "starting_structure": "a calculated one from the Materials Project"}, "values": {"host_band_gap_eV": 6.51, "stable_charges": [2, 1, 0, -1, -2], "transition_levels": [{"charges": "+2/+1", "above_valence_band_eV": 3.92, "below_conduction_band_eV": 2.59}, {"charges": "+1/0", "above_valence_band_eV": 4.69, "below_conduction_band_eV": 1.81}, {"charges": "0/-1", "above_valence_band_eV": 5.28, "below_conduction_band_eV": 1.22}, {"charges": "-1/-2", "above_valence_band_eV": 5.46, "below_conduction_band_eV": 1.05}], "formation_energy_with_fermi_level_at_valence_band_top_eV": {"+2": -2.93, "+1": 0.99, "0": 5.68, "-1": 10.96, "-2": 16.42, "-3": 23.09, "-4": null}, "formation_energy_with_fermi_level_in_mid_gap_eV": 3.58, "growth_for_these_energies": {"favours_the_defect": "most", "chemical_potentials_from_elements_at_0_K_eV": {"Pr": -1.78, "Li": -1.22}, "in_equilibrium_with": ["solid Si₃N₄ from the Materials Project", "solid Pr₁₀Si₁₇ (structure by analogy)", "solid Pr₃Si₆N₁₁ from the Materials Project"]}, "unpaired_electrons_outside_4f_shells": {"+2": 0, "+1": 1, "0": 0, "-1": 1, "-2": 0}, "capture_of_a_carrier": {"charge_before": 1, "captures": "hole", "zero_phonon_line_eV": 3.92, "relaxation_energy_eV": 0.75, "mean_phonon_energy_meV": 82, "huang_rhys_factor": 9.2, "classical_barrier_to_nonradiative_capture_eV": 3.34, "emission_peak_if_radiative_eV": 3.17, "emission_width_at_300_K_eV": 0.61}}, "ground_state": {"method": "r²SCAN", "program": "our DFT code", "energy_above_hull_meV_per_atom": 0, "magnetic_order": "none"}, "notes_on_the_results": {"notes": ["Aligned by the mean electrostatic potential, HSE06's valence-band top lies 0.67 eV below r²SCAN's, and its conduction-band bottom 0.09 eV above r²SCAN's, whose gap is 5.75 eV with the supercell's settings. Unless it is said below, a deep level stays put while those edges move, so its depth changes by that edge's shift.", "At a charge of +2, it has 5 N at 2.26 to 2.56 Å, where Li had 5 N at 2.06 to 2.73 Å. At a charge of +1, with one unpaired electron and 77% of the atoms' spin on one Pr, it has 5 N at 2.28 to 2.55 Å, where Li had 5 N at 2.06 to 2.73 Å. At a charge of 0, it has 5 N at 2.27 to 2.60 Å and 1 Si at 2.76 Å, where Li had 5 N at 2.06 to 2.73 Å and 1 Si at 2.94 Å, and lies 0.4 Å off the site. At a charge of −1, with one unpaired electron and 55% of the atoms' spin on one Pr, it has 5 N at 2.42 to 2.72 Å and 4 Si at 2.81 to 2.95 Å, where Li had 5 N at 2.06 to 2.73 Å and 2 Si at 3.03 to 3.07 Å. At a charge of −2, it has 5 N at 2.43 to 2.70 Å and 4 Si at 2.82 Å, where Li had 5 N at 2.06 to 2.73 Å.", "At a charge of −4 it or the atoms near it can rearrange, but the best such structure that was found didn't come out stable: it has 6 N at 2.56 to 2.80 Å, 5 Si at 2.58 to 3.04 Å and 2 Li at 2.71 to 3.05 Å, where Li had 5 N at 2.06 to 2.73 Å, 1 Li at 2.92 Å and 3 Si at 2.94 to 3.08 Å, and lies 0.6 Å off the site, and one N atom has moved 1.6 Å away from the defect's site.", "At a charge of +1 the defect can capture a hole from the valence-band top, which frees 3.92 eV. The atoms then move, by 2.0 amu^½ Å in mass-weighted distance, and give 0.75 eV to phonons, so the emission peaks at 3.17 eV. Of that relaxation, 0.28 eV is the correction for the cell's size, mostly for the ions' polarisation beyond it. The motion and its forces are only those within the cell. By the forces that set off that motion, the phonons' mean energy is 82 meV, and so the Huang–Rhys factor is 9.2. That makes the band 0.58 eV wide at half its height in the cold, and 0.61 eV at 300 K. The two states' parabolas cross 3.3 eV up, which is the classical barrier to capture without light. Any error in HSE06's gap passes into these energies. Stiff modes rule the phonons' mean energy, so the Huang–Rhys factor is a lower bound. This isn't the light of a transition within Pr's own d or f shells, which wasn't calculated. The hole is taken from its band's edge, though by this method it first traps itself in this crystal, by 0.36 eV, which would lower the zero-phonon line by as much. In our tests in GaN, this method's emission peaks were 0.15 to 0.9 eV too low.", "Where this defect's charge is −3 or −4, an atom has left its site, or a carrier lies some way off, so the defect has no clear centre. The size correction's point charge is then put at whichever of several places, among the defect's parts, makes the correction largest. One point charge describes so extended a defect only roughly, so those energies and their levels are less sure.", "N₂ is taken as no richer than at 1000 K and 1 bar, and all else is at 0 K. With the Fermi level less than 1.47 eV above the valence-band top its energy is below zero, so it would form until it had pushed the Fermi level back.", "The size correction reaches 2.8 eV, so the energy at a charge of −3 and −4 is less sure. The charge −1 is stable by only 0.09 eV, which is within this method's error, so it may not be stable at all. Only the nearest neighbours are listed, so longer bonds may be left out. HSE06 often makes so wide a gap too narrow, by a few tenths of an eV or, in the widest, by over 2 eV, so levels may lie further from one edge or both than is given, and one just inside the true gap may be missed. The edges' error also passes into the formation energies of charged states, and of those with a shallow or localised carrier.", "At one or more charges, the potentials at the distant atoms, on which the correction for the supercell's size is aligned, disagree among themselves. So that correction is unusually uncertain there, and the values that it's likeliest to spoil aren't given."]}, "run_times": {"this_property": ["Our DFT code, r²SCAN single point (12 atoms, 96 k-points): 4 s on 4 vCPUs (Intel Xeon 6975P-C).", "Our DFT code, HSE06 single point with band energies (12 atoms, 48 k-points, bands at 6 k-points): 32 s on 16 vCPUs (AMD EPYC).", "Our DFT code, r²SCAN single point with band energies (12 atoms, 216 k-points, bands at 4 k-points): 13 s on 4 vCPUs (Intel Xeon).", "Our DFT code, r²SCAN DFPT Γ-point phonons, permittivity and Born charges with their ground state (12 atoms, 96 k-points, further k-points of its own for the field's response): 46 s on 4 vCPUs (Intel Xeon 6975P-C).", "pydefect, finite-size charge corrections, 31 runs: 2 to 4 s each on 4 vCPUs, summing to 74 s.", "Its runs, timed or not, include those on the perfect crystal, and any on an element, but not those behind its hull of competing phases."]}}